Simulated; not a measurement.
{"formula": "Ba6BiB3S12", "space_group": "P2_1/c", "property": "relaxed structure and ground state", "method": {"name": "LDA", "program": "dft", "in_general": "The crystal is relaxed with density functional theory in a plane-wave PAW code, using LDA, the local density approximation, with spin. DFT starts from a learned potential's guess (PET-MAD or PET-OMat) where that lies near the starting structure, and from the starting structure too where the guess goes far. A few collinear magnetic orders are tried wherever a moment survives, and the relaxation keeps the starting symmetry unless such an order lowers it. All this is at 0 K, for perfectly ordered crystals, without zero-point energy, spin–orbit coupling, a Hubbard U or long-range dispersion forces.", "caveats": ["Spin–orbit coupling, which is left out, may narrow this gap. In our tests on 266 insulators with bismuth, pooled over methods from PBE and r²SCAN to hybrids and G₀W₀, it took 0.45 eV off the gap in the median, and up to 1.7.", "Its PAW files were made for PBE, and in tests two programs' LDA formation energies typically differed by 0.01 eV per atom, and by 0.02 in oxides."]}, "values": {"volume_Å3_per_atom": 23.68, "density_g_per_cm3": 4.62, "formation_energy_eV_per_atom": -1.49, "band_gap_eV": 2.28, "least_direct_gap_eV": 2.29, "magnetic_order": "none"}, "structure": {"cell": {"a": 12.62, "b": 20.708, "c": 8.135, "beta": 101.38}, "sites": [["Ba", "4e", 0.0118, 0.1586, 0.3692], ["Ba", "4e", 0.1087, 0.6325, 0.6618], ["Ba", "4e", 0.2649, 0.0821, 0.0673], ["Ba", "4e", 0.2708, 0.0133, 0.5542], ["Ba", "4e", 0.3676, 0.6382, 0.41], ["Ba", "4e", 0.4825, 0.6671, 0.9769], ["Bi", "4e", 0.2618, 0.241, 0.7418], ["B", "4e", 0.0583, 0.0062, 0.7714], ["B", "4e", 0.2328, 0.7193, 0.034], ["B", "4e", 0.4706, 0.5332, 0.7351], ["S", "4e", 0.0794, 0.0192, 0.2407], ["S", "4e", 0.0955, 0.0865, 0.7122], ["S", "4e", 0.1133, 0.2048, 0.0191], ["S", "4e", 0.124, 0.7408, 0.3986], ["S", "4e", 0.1682, 0.5479, 0.3532], ["S", "4e", 0.2298, 0.6324, 0.0382], ["S", "4e", 0.264, 0.1541, 0.4273], ["S", "4e", 0.3341, 0.5586, 0.7358], ["S", "4e", 0.3417, 0.739, 0.6692], ["S", "4e", 0.4122, 0.2055, 0.113], ["S", "4e", 0.434, 0.0917, 0.8148], ["S", "4e", 0.4953, 0.5493, 0.2082]], "relaxed_in": "LDA", "starting_structure": "a measured one from the Crystallography Open Database", "before_relaxation": {"space_group": "P2_1/c", "cell": {"a": 12.946, "b": 21.17, "c": 8.421, "beta": 101.69}, "sites": [["Ba", "4e", 0.0121, 0.1581, 0.3697], ["Ba", "4e", 0.1096, 0.6322, 0.659], ["Ba", "4e", 0.2637, 0.0824, 0.0614], ["Ba", "4e", 0.2684, 0.012, 0.5496], ["Ba", "4e", 0.369, 0.6377, 0.4052], ["Ba", "4e", 0.4862, 0.6665, 0.9697], ["Bi", "4e", 0.26, 0.247, 0.738], ["B", "4e", 0.057, 0.0057, 0.7698], ["B", "4e", 0.2371, 0.7207, 0.0279], ["B", "4e", 0.472, 0.5306, 0.7349], ["S", "4e", 0.0785, 0.0187, 0.2383], ["S", "4e", 0.0923, 0.0848, 0.7096], ["S", "4e", 0.1096, 0.2049, 0.0266], ["S", "4e", 0.135, 0.7372, 0.3934], ["S", "4e", 0.1645, 0.5486, 0.3459], ["S", "4e", 0.2303, 0.6353, 0.0316], ["S", "4e", 0.2629, 0.1525, 0.4189], ["S", "4e", 0.3371, 0.5563, 0.7297], ["S", "4e", 0.3468, 0.74, 0.659], ["S", "4e", 0.4086, 0.206, 0.1158], ["S", "4e", 0.4334, 0.0874, 0.8146], ["S", "4e", 0.4934, 0.5497, 0.2036]]}}, "measured": ["The calculation began from the structure of COD 4342933 (Li et al., Inorganic Chemistry, 2015, doi:10.1021/acs.inorgchem.5b00189)."], "notes_on_the_results": {"notes": ["Relaxed Ba₆BiB₃S₁₂: space group P2_1/c, 88 atoms in the primitive cell, 23.68 Å³ per atom, 4.62 g/cm³", "Neighbours: Ba1 has 9 S at 3.02 to 3.48 Å. Ba2 has 9 S (8 at 3.10 to 3.27 and 1 at 3.67 Å) [1 more S at 4.33 Å]. Ba3 and Ba6 have 9 S at 3.07 to 3.43 Å. Ba4 has 8 S at 3.06 to 3.23 Å [1 more S at 4.04 Å]. Ba5 has 9 S (8 at 3.03 to 3.22 and 1 at 3.72 Å). Bi has 6 S (3 at 2.59 to 2.64 and 3 at 3.13 to 3.32 Å) [2 more S at 3.76 to 3.81 Å]. B1, B2 and B3 have 3 S at 1.79 to 1.82 Å. S1, S2, S11 and S12 have 1 B at 1.80 to 1.82 Å and 4 Ba at 3.07 to 3.28 Å. S3, S7 and S10 have 2 Bi (1 at 2.59 to 2.64 and 1 at 3.13 to 3.32 Å) and 4 Ba at 3.09 to 3.48 Å. S4, S5 and S6 have 1 B at 1.79 to 1.80 Å and 5 Ba at 3.02 to 3.72 Å. S8 has 1 B at 1.80 Å and 5 Ba at 3.18 to 3.31 Å. S9 has 1 B at 1.80 Å and 5 Ba (4 at 3.03 to 3.24 and 1 at 3.67 Å). The shortest Ba–B distance is 3.39 Å and Ba–Bi 3.93 Å.", "DFT ends in this structure both from the starting structure and from a learned potential's guess.", "Formation energy: −1.490 eV per atom, from bcc Ba (space group Im-3m), rhombohedral Bi (space group R-3m), α-rhombohedral B (space group R-3m) and orthorhombic S₈ (space group Fddd).", "Magnetism: no moments survive from a start with parallel spins.", "Band gap (LDA): 2.28 eV, indirect, from a point near k = (0.04, 0.05, −0.23) to the zone-boundary point k = (0.5, 0, 0). At their nearest, the two edges' k-points lie 0.30 Å⁻¹ apart. The least direct gap is 2.29 eV, at a point near k = (0.1, 0.03, −0.17). Spin–orbit coupling, which is left out, may narrow this gap. In our tests on 266 insulators with bismuth, pooled over methods from PBE and r²SCAN to hybrids and G₀W₀, it took 0.45 eV off the gap in the median, and up to 1.7. Here k is in the reciprocal axes of the conventional cell."]}, "run_times": {"this_calculation": ["The learned potential PET-MAD, first guess at the structure, which DFT may not use (88 atoms): 37 s on 4 vCPUs (AMD EPYC).", "LDA single point, 3 runs (88 atoms): from 32 s (6 k-points, spin-polarised) to 82 s (24 k-points) on 16 vCPUs, summing to 2.8 min.", "LDA relaxation, 2 runs (88 atoms): 29 s (4 k-points, 7 steps) and 52 s (6 k-points, 8 steps) on 16 vCPUs.", "LDA single point with band energies, 3 runs (88 atoms, 6 k-points): from 68 s (bands at 34 k-points) to 1.8 min (bands at 47 k-points) on 16 vCPUs, summing to 4.3 min.", "Together these used 2.3 vCPU-hours."]}}